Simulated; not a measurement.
{"formula": "Zn2V2O7", "space_group": "C2/c", "property": "point defect", "of": {"defect": "Al on Zn's site"}, "method": {"name": "r²SCAN supercell at one k-point, searched from several starting structures in PBEsol, relaxed in VASP, given its energies by single points in our DFT code, corrected for its size, and set against HSE06's band edges", "program": "VASP 6.6.1 for the supercells' structures, with our DFT code for their energies, our DFT code for the band edges and the permittivity, and pydefect 0.10.1 for the correction", "known_error": "Twenty donors' levels were 0.15 eV from measured ones on average, but the seven deeper than 0.1 eV were 0.4 off and the worst 1.4; formation energies were 0.5 eV off for Schottky and Frenkel pairs, nearly all in halides, and a like calculation of neutral oxygen vacancies was 0.8 eV off. All those tests but the oxygen vacancies' had VASP's energies for the supercells, and not our DFT code's. The cells weren't relaxed again in our DFT code, which would usually change the energies only slightly. A capture's relaxation and emission peak are more sensitive to that."}, "notes": ["Charges from +1 to −1 were calculated, in a supercell of 88 atoms whose images lie 10.1 Å apart. There, at one mean-value k-point, away from Γ, VASP relaxed eight defect structures with PBEsol, and then, with r²SCAN, the best at each charge that the defect held. A relaxation stops, often at its first step in the second functional, once it is predicted to gain under 4 meV more in the first or 8 meV in the second, and that gain is counted. One that runs out of steps may have up to 50 meV left. The size correction (after Kumagai and Oba) uses a static permittivity of 8.7 to 10.6 by axis.", "Only the nearest neighbours are listed, so longer bonds may be left out. In such a compound of V, HSE06's gap may be too wide as well as too narrow, and the levels' depths err with it. The edges' error also passes into the formation energies of charged states, and of those with a shallow or localised carrier.", "The remaining notes are on the crystal's structure and ground state.", "In our tests on thirteen oxides of pentavalent V, the gap in r²SCAN was from 13% narrower than the measured one to 30% wider, and more often wider."], "caution": "Some of these results are doubtful; see the notes after them.", "values": {"host_band_gap_eV": 4.04, "stable_charges": [1, 0], "further_charges_may_be_stable": true, "transition_levels": [{"charges": "+1/0", "above_valence_band_eV": 3.25, "below_conduction_band_eV": 0.79, "kind": "electron localised at the defect"}], "formation_energy_with_fermi_level_at_valence_band_top_eV": {"+1": -2.41, "0": 0.83}, "formation_energy_with_fermi_level_in_mid_gap_eV": -0.4, "growth_for_these_energies": {"favours_the_defect": "most", "chemical_potentials_from_elements_at_0_K_eV": {"Al": -5.47, "Zn": -1.54}, "in_equilibrium_with": ["solid V₆O₁₃ from the Materials Project", "solid ZnAl₂O₄ from the Materials Project"]}, "unpaired_electrons": {"+1": 0, "0": 1}, "capture_of_a_carrier": {"charge_before": 0, "captures": "hole", "zero_phonon_line_eV": 3.25, "relaxation_energy_eV": 0.7, "mean_phonon_energy_meV": 89, "huang_rhys_factor": 7.9, "classical_barrier_to_nonradiative_capture_eV": 2.31, "emission_peak_if_radiative_eV": 2.55, "emission_width_at_300_K_eV": 0.61}}, "structure": {"cell": {"a": 7.47, "b": 8.262, "c": 10.1, "beta": 111.62}, "sites": [["Zn", "8f", 0.1773, 0.0744, 0.4791], ["V", "8f", 0.2436, 0.255, 0.7936], ["O", "4e", 0, 0.6879, 0.25], ["O", "8f", 0.1108, 0.096, 0.105], ["O", "8f", 0.2156, 0.2703, 0.3618], ["O", "8f", 0.2169, 0.4163, 0.1143]], "relaxed_in": "r²SCAN", "starting_structure": "a calculated one from the Materials Project"}, "ground_state": {"method": "r²SCAN", "program": "our DFT code", "energy_above_hull_meV_per_atom": 0, "magnetic_order": "none"}, "notes_on_the_results": {"notes": ["Aligned by the mean electrostatic potential, HSE06's valence-band top lies 0.78 eV below r²SCAN's, and its conduction-band bottom 0.50 eV above r²SCAN's, whose gap is 2.76 eV with the supercell's settings. Unless it is said below, a deep level stays put while those edges move, so its depth changes by that edge's shift.", "The formation energies and levels are from single points in our DFT code with r²SCAN, at the same k-point, on the structures that VASP relaxed: the perfect cell's and the defect's at a charge of +1, and also as the trapped electron distorts it. The elements' energies are our DFT code's too, as the chemical potentials are. The structures, the spins, the orbitals that decide which states count and the relaxation that follows a capture are VASP's. So are r²SCAN's own gap and band edges above, and the energy by which the perfect crystal traps a carrier, which therefore compares only roughly with the energies here.", "At the level (+1/0) the electron is localised on a single V (one with 4 O neighbours). Its energy is taken from the orbital that it fills, in the distorted cell with that orbital empty, since r²SCAN would spread it out, and moves with the conduction-band bottom from r²SCAN to HSE06. It isn't known whether the defect can turn negative, since no starting structure put a second electron into the first one's distortion.", "At a charge of +1, it has 5 O at 1.81 to 1.92 Å, where Zn had 5 O at 1.94 to 2.09 Å. At a charge of 0 the defect has the localised electron. 71% of its orbital is on one V, with 8% on another V nearby. The first V's 4 bonds to O, of 1.66 to 1.76 Å, lengthen by between 0.03 and 0.07 Å.", "At a charge of 0 the defect can capture a hole from the valence-band top, which frees 3.25 eV. The atoms then move, by 1.6 amu^½ Å in mass-weighted distance, and give 0.70 eV to phonons, so the emission peaks at 2.55 eV. Of that relaxation, 0.23 eV is the correction for the cell's size, mostly for the ions' polarisation beyond it. The motion and its forces are only those within the cell. By the forces that set off that motion, the phonons' mean energy is 89 meV, and so the Huang–Rhys factor is 7.9. That makes the band 0.59 eV wide at half its height in the cold, and 0.61 eV at 300 K. The two states' parabolas cross 2.3 eV up, which is the classical barrier to capture without light. Any error in HSE06's gap passes into these energies. Stiff modes rule the phonons' mean energy, so the Huang–Rhys factor is a lower bound. In our tests in GaN, this method's emission peaks were 0.15 to 0.9 eV too low.", "At a charge of −1 the extra electrons spread widely from each of the search's usual starting structures that settled in PBEsol, whose conduction band lies too low. So four distorted starting structures were relaxed again at a k-point where that band lies 0.11 eV higher. None gave a settled structure with those electrons localised in the gap. A DX centre isn't ruled out.", "By this method an electron also traps itself in the perfect crystal, by 0.33 eV, so no more than the rest of its depth binds it to the defect.", "O₂ is taken as no richer than at 1000 K and 1 bar, and all else is at 0 K. With the Fermi level less than 2.41 eV above the valence-band top its energy is below zero, so it would form until it had pushed the Fermi level back."]}, "run_times": {"this_property": ["Our DFT code, r²SCAN single point, 4 runs: from 11 s (22 atoms, 30 k-points) to 67 s (88 atoms, 1 k-point, charged cell) on 4 vCPUs, summing to 2.8 min.", "Our DFT code, HSE06 single point with band energies (22 atoms, 30 k-points, bands at 2 k-points): 1.9 min on 16 vCPUs (AMD EPYC).", "Our DFT code, r²SCAN single point with band energies, 2 runs (22 atoms, 75 k-points): 13 s (bands at 4 k-points) and 36 s (bands at 14 k-points) on 4 vCPUs.", "Our DFT code, r²SCAN DFPT Γ-point phonons, permittivity and Born charges with their ground state (22 atoms, 48 k-points, further k-points of its own for the field's response): 45 s on 16 vCPUs (AMD EPYC).", "pydefect, finite-size charge corrections, 16 runs: 2 to 5 s each on 4 vCPUs, summing to 43 s.", "Its runs, timed or not, include those on the perfect crystal, and any on an element, but not those behind its hull of competing phases."]}}